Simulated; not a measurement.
{"formula": "Mg2AlTaN4", "space_group": "Pmn2_1", "property": "elastic stiffness", "method": {"name": "r²SCAN, from the stresses under strains of about 1% with the atoms relaxed, at 0 K", "program": "dft", "known_error": "In our tests of r²SCAN on semiconductors and insulators without moments, the bulk modulus was typically 6% from the measured one (167 crystals), and the shear modulus 4%, mostly too high (57)."}, "notes": ["The constants are the independent ones, in Voigt's notation, with x along a and y in the plane of a and b.", "The first three moduli are a polycrystal's, as Hill's means of Reuss's and Voigt's bounds, and they give the sound speeds and the Debye temperature. The hydrostatic bulk modulus is a single crystal's, in the limit of zero pressure. The minimum conductivity is Cahill's estimate of what vibrations alone would carry in the same solid fully disordered, at high temperature, and isn't the crystal's.", "An elastically stable crystal can still have unstable vibrations.", "The values leave out spin–orbit coupling.", "The remaining notes are on the crystal's structure and ground state.", "The gap in r²SCAN is typically 20 to 30% too narrow, by our tests."], "structure": {"cell": {"a": 6.572, "b": 5.822, "c": 5.156}, "sites": [["Mg", "4b", 0.2498, 0.1669, 0], ["Al", "2a", 0, 0.3327, 0.4915], ["Ta", "2a", 0, 0.6586, 0.9934], ["N", "2a", 0, 0.3492, 0.1252], ["N", "2a", 0, 0.6388, 0.6194], ["N", "4b", 0.2466, 0.1827, 0.589]], "relaxed_in": "r²SCAN", "starting_structure": "a calculated one from the Alexandria database"}, "values": {"bulk_modulus_GPa": 151, "shear_modulus_GPa": 72.1, "young_modulus_GPa": 187, "poisson_ratio": 0.29, "elastically_stable": true, "elastic_constants_GPa": {"C11": 285, "C12": 111, "C13": 105, "C22": 266, "C23": 109, "C33": 187, "C44": 85.3, "C55": 84.3, "C66": 61.0}, "density_g_per_cm3": 5.26, "hydrostatic_bulk_modulus_GPa": 148, "bulk_modulus_bounds_GPa": [148, 154], "shear_modulus_bounds_GPa": [70.5, 73.7], "universal_anisotropy_index": 0.27, "bulk_over_shear_modulus": 2.1, "young_moduli_along_x_y_z_GPa": [214, 191, 127], "linear_compressibilities_along_x_y_z_per_TPa": [1.57, 1.68, 3.5], "longitudinal_sound_speed_km_per_s": 6.85, "transverse_sound_speed_km_per_s": 3.7, "mean_sound_speed_km_per_s": 4.13, "debye_temperature_K": 532, "minimum_lattice_thermal_conductivity_W_per_m_K": 1.5}, "ground_state": {"method": "r²SCAN", "program": "dft", "energy_above_hull_meV_per_atom": 54, "magnetic_order": "none"}, "run_times": {"this_property": ["r²SCAN relaxation in a fixed cell for the elastic constants, 7 runs (16 atoms, 96 k-points): from 10 s (3 steps) to 20 s (5 steps) on 16 vCPUs (AMD EPYC), summing to 1.8 min."]}}